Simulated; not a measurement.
{"formula": "BiB3O6", "space_group": "Pca2_1", "property": "point defect", "of": {"defect": "Pb on Bi's site"}, "method": {"name": "HSE06 supercell at one k-point, with the atoms held where r²SCAN left them after a search in PBEsol, and corrected for its size", "program": "VASP 6.6.1, with our DFT code for the band gap and the permittivities, and pydefect 0.10.1 for the correction", "known_error": "Only two deep acceptors' levels were checked, which were 0.06 and 0.13 eV deeper than measured; it binds localised holes less deeply than our study in r²SCAN, by up to 2 eV in the widest gaps."}, "notes": ["Charges from +1 to −1 were calculated, in a supercell of 160 atoms whose images lie 8.9 Å apart. There, at one mean-value k-point, away from Γ, VASP relaxed nine defect structures with PBEsol, and then, with r²SCAN, the best at each charge that the defect held. A relaxation stops, often at its first step in the second functional, once it is predicted to gain under 4 meV more in the first or 8 meV in the second, and that gain is counted. One that runs out of steps may have up to 50 meV left. The size correction (after Kumagai and Oba) uses a static permittivity of 16 to 27 by axis.", "Spin–orbit coupling is left out, and could move a level in the 6p shell of Pb by half an eV or more, though hardly one in its 6s shell.", "Only the nearest neighbours are listed, so longer bonds may be left out.", "In such a compound of Bi, HSE06's gap may be too wide as well as too narrow, and the levels' depths err with it.", "The remaining notes are on the crystal's structure and ground state.", "With spin–orbit coupling a gap in r²SCAN is usually too narrow, so it needn't be nearer the real one than the gap without."], "caution": "Some of these results are doubtful; see the notes after them.", "structure": {"cell": {"a": 18.464, "b": 4.461, "c": 4.288}, "sites": [["Bi", "4a", 0.1622, 0.1548, 0], ["B", "4a", 0.0016, 0.8245, 0.0808], ["B", "4a", 0.0723, 0.6717, 0.5529], ["B", "4a", 0.2128, 0.634, 0.5298], ["O", "4a", 0.0181, 0.8722, 0.7263], ["O", "4a", 0.0602, 0.3617, 0.628], ["O", "4a", 0.0679, 0.7365, 0.2231], ["O", "4a", 0.1458, 0.7572, 0.6621], ["O", "4a", 0.2116, 0.3093, 0.5374], ["O", "4a", 0.2244, 0.7466, 0.2114]], "relaxed_in": "r²SCAN", "starting_structure": "a calculated one from the Materials Project"}, "values": {"host_band_gap_eV": 5.37, "stable_charges": [1, 0, -1], "transition_levels": [{"charges": "+1/0", "above_valence_band_eV": 0.7, "below_conduction_band_eV": 4.68}, {"charges": "0/-1", "above_valence_band_eV": 0.98, "below_conduction_band_eV": 4.39}]}, "ground_state": {"method": "r²SCAN", "program": "our DFT code", "energy_above_hull_meV_per_atom": 0, "magnetic_order": "none"}, "notes_on_the_results": {"notes": ["VASP then ran HSE06 on four of the defect's structures and on the perfect cell, with the atoms held. Those are the states that were stable in r²SCAN or might become so, and the hybrid hasn't tested any other charge. The valence-band top is the perfect cell's highest level, moved by r²SCAN's step from its k-point to the true top, and the gap of 5.4 eV is HSE06's by our DFT code. These values leave out spin–orbit coupling, which narrows the ground state's gap by 1.05 eV.", "As the Fermi level rises through the gap, the defect's charge goes from +1 to 0, then −1. (+1/0) lies 0.70 eV above the valence-band top and 4.68 eV below the conduction-band bottom. (0/−1) lies 0.98 eV above the valence-band top and 4.39 eV below the conduction-band bottom.", "Counting from the valence-band top, the study from r²SCAN's energies, in the same gap, has (+1/0) unsettled at 0.86 eV; (0/−1) at 1.26 eV. That study's energy at a charge of 0 isn't plain r²SCAN's, whose self-interaction tends to spread a carrier. The trapped hole's energy is taken from its orbital, as calculated in the same structure without that carrier.", "At a charge of −1, it has 7 O at 2.45 to 2.70 Å, where Bi had 7 O at 2.29 to 2.73 Å. At a charge of 0, with one unpaired electron and 61% of the atoms' spin on one Pb and two O, it has 7 O at 2.34 to 2.65 Å, where Bi had 7 O at 2.29 to 2.73 Å. At a charge of +1, it has 7 O at 2.24 to 2.71 Å, where Bi had 7 O at 2.29 to 2.73 Å.", "With self-interaction taken out, the study in r²SCAN traps a hole 1.26 eV from the valence-band top, at a charge of 0. Methods can differ by half an eV or more on such a carrier, even on one structure.", "The remaining notes are on the crystal's structure and ground state.", "Without spin–orbit coupling, a wide gap in r²SCAN of an oxide of Bi is typically within about 10% of the measured edge of absorption."]}, "run_times": {"this_property": ["Our DFT code, r²SCAN single point (40 atoms, 30 k-points): 19 s on 4 vCPUs (AMD EPYC).", "Our DFT code, HSE06 single point with band energies (40 atoms, 18 k-points, bands at 5 k-points): 3.0 min on 16 vCPUs (AMD EPYC).", "Our DFT code, r²SCAN single point with band energies (40 atoms, 50 k-points, bands at 4 k-points): 15 s on 16 vCPUs (AMD EPYC).", "Our DFT code, r²SCAN DFPT Γ-point phonons, permittivity and Born charges with their ground state (40 atoms, 30 k-points, further k-points of its own for the field's response): 2.3 min on 16 vCPUs (AMD EPYC).", "pydefect, finite-size charge corrections, 19 runs: 2 to 16 s each on 4 vCPUs (AMD EPYC), summing to 89 s.", "Its runs, timed or not, include those on the perfect crystal, and the semilocal search for the defect's structures."]}}